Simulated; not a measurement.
{"formula": "Zr6InSb2", "space_group": "P-62m", "property": "Mössbauer parameters", "of": {"nucleus": "121Sb"}, "method": {"name": "r²SCAN", "program": "dft", "known_error": "In our tests its isomer shifts missed 16 measured ones by 0.5 mm/s on average, and its quadrupole couplings missed 83 measured ones of various elements, three of them Sb's, by 10% in the median."}, "notes": ["The parameters are for atoms at rest. Velocities are for the γ ray of 37.13 keV. The coupling is eQVzz, for the ground level's tabulated quadrupole moment Q of −543 mb (Stone, IAEA, INDC(NDS)-0833, 2021).", "The isomer shift is against InSb, from the density at the nucleus by a straight line that is fitted to the measured shifts of 16 sites. In our tests that line put InSb itself at +0.47 mm/s, and not at zero. How well it ranks similar crystals hasn't been tested.", "Spin–orbit coupling is left out, which can move the gradients at and beside In and Sb. In our tests it moved some heavy elements' by next to nothing, and Bi's in Bi₂Se₃ by over half."], "structure": {"cell": {"a": 7.734, "c": 3.986}, "sites": [["Zr", "3f", 0.4088, 0, 0], ["Zr", "3g", 0.7437, 0, 0.5], ["In", "1a", 0, 0, 0], ["Sb", "2d", "1/3", "2/3", 0.5]], "relaxed_in": "r²SCAN", "starting_structure": "a calculated one from the Alexandria database"}, "values": {"sites": {"Sb": {"isomer_shift_mm_per_s": 2.22, "quadrupole_coupling_mm_per_s": -2.36, "Vzz_1e21_V_per_m2": 5.38, "asymmetry": 0, "Vzz_axis": "along c"}}}, "ground_state": {"method": "r²SCAN", "program": "dft", "energy_above_hull_meV_per_atom": 30, "magnetic_order": "none"}, "notes_on_the_results": {"notes": ["By Löwdin's projections, Sb's valence shell holds 1.48 s and 3.77 p electrons, of which the p orbital along the axis of Vzz holds 1.24 electrons, and the two across it 1.27 each on average. These counts move charge from anions to cations, so they compare only between sites with like neighbours, and to about 0.03 electron. In our tests an imbalance of under 0.2 electron followed the gradient poorly. In a few test crystals an s electron was worth about −19 mm/s of shift, and a p electron +1."]}, "run_times": {"this_property": ["r²SCAN single point with electric field gradients (9 atoms, 2,541 k-points): 19 s on 16 vCPUs (AMD EPYC).", "r²SCAN single point with electric field gradients (9 atoms, 1,296 k-points): 35 s on 4 vCPUs (AMD EPYC).", "r²SCAN single point (9 atoms, 637 k-points): 31 s on 4 vCPUs (AMD EPYC).", "Together these used 9.5 vCPU-minutes."]}}